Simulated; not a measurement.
{"formula": "Ti2NbSe4", "space_group": "C2/m", "property": "orbital make-up of the electronic states", "method": {"name": "r²SCAN, with Löwdin's projections of the states", "program": "our DFT code", "known_error": "In our tests on 61 crystals, our DFT code and VASP agreed within 0.05 eV on a centre and 1 point on a share nine times in ten, but another choice of orbitals often changes a share by 10 to 60% of itself, and typically moves a centre by 0.1 eV, or by 0.3 for an early metal's d and 0.7 for a metal's p."}, "notes": ["Our DFT code projects the states on free atoms' orbitals, made orthogonal by Löwdin's method, and our own script averages over energy, so counts and shares are approximate.", "A shell's centre is the mean energy of the middle 80% of its filled states, over all its element's atoms, and its marks are the means around their 10% and 90% points. Its count includes its share of the bonds, so a formally empty shell has one too.", "Energies are from the Fermi level, and states are counted down to −17 eV. A shell may have gaps between its marks, so its centre is a mean and needn't be a level. Weight in a distant band can pull a mark far out, and the centre too.", "Densities of states are of both spins, and are converged to about 5%, except beside narrow peaks and in dips. Those at the Fermi level are averaged over about 0.1 eV, so beside a steep edge they take in its tail.", "The rest of the states lies in shells that aren't named, such as most elements' outer s, or in no orbital, as between the atoms. Most metals' empty p shells aren't projected on, so their neighbours' counts and shares take in part of that weight.", "These states are calculated without spin–orbit coupling, which would split Se 4p.", "The remaining notes are on the crystal's structure and ground state.", "Without a U, r²SCAN can turn an insulating sulfide or selenide with moments into a metal, as r²SCAN did GaV₄S₈ in our tests, though most such metals had no gap in HSE06 either.", "r²SCAN can give a metal moments that are too large, or that the real one lacks, and can choose the wrong order."], "caution": "The crystal's structure or ground state is in some doubt; see the notes after the results.", "structure": {"cell": {"a": 13.893, "b": 3.538, "c": 6.469, "beta": 116.66}, "sites": [["Ti", "4i", 0.2529, 0, 0.2925], ["Nb", "2a", 0, 0, 0], ["Se", "4i", 0.1161, 0, 0.4525], ["Se", "4i", 0.3621, 0, 0.0303]], "relaxed_in": "r²SCAN", "starting_structure": "a calculated one from the Alexandria database"}, "values": {"filled_shells": {"Ti 3d": {"electrons_per_atom": 2.8, "centre_eV": -2.44, "lower_mark_eV": -6.7, "upper_mark_eV": -0.3}, "Nb 4d": {"electrons_per_atom": 4.2, "centre_eV": -2.55, "lower_mark_eV": null, "upper_mark_eV": -0.3}, "Se 4p": {"electrons_per_atom": 4.5, "centre_eV": -4.06, "lower_mark_eV": -5.8, "upper_mark_eV": -2.4}}, "states_at_the_fermi_level_per_eV_per_atom": 0.38, "mean_states_per_eV_per_atom_in_ranges_from_the_fermi_level": {"−1.5 to 0 eV": 0.48, "−0.3 to 0 eV": 0.59, "0 to 0.3 eV": 0.4, "0 to 1.5 eV": 0.81}, "shares_at_the_fermi_level_percent": {"Ti 3d": 66, "Nb 4d": 19, "Se 4p": 12, "the rest": 4}, "states_at_the_fermi_level_per_eV_per_atom_of_its_element": {"Ti 3d": 0.87, "Nb 4d": 0.49, "Se 4p": 0.078}}, "ground_state": {"method": "r²SCAN", "program": "our DFT code", "energy_above_hull_meV_per_atom": 69, "magnetic_order": "antiferromagnetic"}, "notes_on_the_results": {"notes": ["Part of Nb 4d lies far down, among the s bands, which pull its lower mark down to −7.7 eV, so that isn't given as a value.", "Within 1.5 eV of the Fermi level the density of states, per eV and atom and averaged over about 0.1 eV, is highest (1.24) at the upper end of that range. Within 1.5 eV of the Fermi level it is lowest (0.032) at the lower end of that range.", "The remaining notes are on the crystal's structure and ground state.", "In its magnetic order, a distortion strains the crystal by up to 0.2% and shifts atoms by up to 0.03 Å, which is averaged out in the structure that is given."]}, "run_times": {"this_property": ["Our DFT code, r²SCAN single point with density of states (14 atoms, 6×6×6 k-mesh, 1,584-point k-mesh for the density of states, spin-polarised): 6.4 min on 16 vCPUs (AMD EPYC)."]}}